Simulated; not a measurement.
{"formula": "KAgCO3", "space_group": "Pcca", "property": "infrared spectrum", "method": {"name": "r²SCAN, from the harmonic vibrations at Γ and the Born charges", "program": "dft", "known_error": "In our tests of r²SCAN on 200 measured infrared and Raman lines of 41 crystals, half of the frequencies were within 1.6% and nine in ten within 7%, soft ones worst, but no intensity was compared with a measurement."}, "notes": ["By symmetry, the optical modes are 7Ag + 10B1g + 8B2g + 11B3g, seen in Raman spectra alone; 9B1u + 7B2u + 10B3u, seen in infrared spectra alone; and 7Au, seen in neither.", "Only a few kinds of bond are examined in naming a mode's motion, so it may also stretch others.", "The lines are at their harmonic, transverse frequencies. Stability away from Γ wasn't calculated. Intensities are areas, averaged over directions and for a mole of the formula as it's written. A relative one has the largest as 100, and is null where symmetry forbids the line. Brackets give the direction of the field that is absorbed. Only the main shares of the kinetic energy are given.", "The remaining notes are on the crystal's structure and ground state.", "r²SCAN puts Cu's and Ag's filled d levels too high, so such a compound's gap is typically 0.8 to 1.5 eV too narrow, and can close."], "structure": {"cell": {"a": 5.687, "b": 10.29, "c": 5.882}, "sites": [["K", "4c", 0, 0.3615, 0.25], ["Ag", "4d", 0.25, 0, 0.1351], ["C", "4c", 0, 0.7453, 0.25], ["O", "4c", 0, 0.6216, 0.25], ["O", "8f", 0.1429, 0.1944, 0.6149]], "relaxed_in": "r²SCAN", "starting_structure": "a calculated one from the Materials Cloud three-dimensional crystals database, as copied in the data set Massive Atomic Diversity"}, "values": {"infrared_active_lines": 26, "strongest_line_cm-1": 1474, "its_intensity_km_per_mol": 1383, "total_intensity_km_per_mol": 3235, "highest_polar_longitudinal_frequency_cm-1": 1559, "lines": [{"frequency_cm-1": 47, "symmetry": "B3g", "relative_intensity": null, "raman_active": true, "kinetic_energy": "Ag 69%, O 16%"}, {"frequency_cm-1": 53, "symmetry": "B3g", "relative_intensity": null, "raman_active": true, "kinetic_energy": "O 34%, K 30%, Ag 27%"}, {"frequency_cm-1": 59, "symmetry": "Ag", "relative_intensity": null, "raman_active": true, "kinetic_energy": "Ag 96%"}, {"frequency_cm-1": 61, "symmetry": "B2g", "relative_intensity": null, "raman_active": true, "kinetic_energy": "Ag 63%, O 22%"}, {"frequency_cm-1": 61, "symmetry": "B1g", "relative_intensity": null, "raman_active": true, "kinetic_energy": "O 48%, K 40%", "motion": "shifts CO₃ groups"}, {"frequency_cm-1": 62, "symmetry": "B3u (∥ a)", "relative_intensity": 0, "raman_active": false, "kinetic_energy": "Ag 63%, O 18%, K 16%"}, {"frequency_cm-1": 68, "symmetry": "B2u (∥ b)", "relative_intensity": 0, "raman_active": false, "kinetic_energy": "Ag 97%"}, {"frequency_cm-1": 69, "symmetry": "B1u (∥ c)", "relative_intensity": 0, "raman_active": false, "kinetic_energy": "Ag 43%, K 35%, O 18%"}, {"frequency_cm-1": 77, "symmetry": "B2g", "relative_intensity": null, "raman_active": true, "kinetic_energy": "Ag 96%"}, {"frequency_cm-1": 90, "symmetry": "B3g", "relative_intensity": null, "raman_active": true, "kinetic_energy": "Ag 47%, O 34%"}, {"frequency_cm-1": 90, "symmetry": "B3u (∥ a)", "relative_intensity": 0, "raman_active": false, "kinetic_energy": "O 45%, K 33%"}, {"frequency_cm-1": 111, "symmetry": "B1g", "relative_intensity": null, "raman_active": true, "kinetic_energy": "Ag 84%"}, {"frequency_cm-1": 114, "symmetry": "B3u (∥ a)", "relative_intensity": 0, "raman_active": false, "kinetic_energy": "K 54%, Ag 28%, O 17%"}, {"frequency_cm-1": 117, "symmetry": "Au", "relative_intensity": null, "raman_active": false, "kinetic_energy": "Ag 97%"}, {"frequency_cm-1": 121, "symmetry": "B3g", "relative_intensity": null, "raman_active": true, "kinetic_energy": "K 50%, O 27%, Ag 20%"}, {"frequency_cm-1": 131, "symmetry": "B1u (∥ c)", "relative_intensity": 0, "raman_active": false, "kinetic_energy": "K 59%, O 33%"}, {"frequency_cm-1": 133, "symmetry": "Au", "relative_intensity": null, "raman_active": false, "kinetic_energy": "K 97%"}, {"frequency_cm-1": 133, "symmetry": "B1g", "relative_intensity": null, "raman_active": true, "kinetic_energy": "K 72%"}, {"frequency_cm-1": 135, "symmetry": "B2g", "relative_intensity": null, "raman_active": true, "kinetic_energy": "K 85%"}, {"frequency_cm-1": 136, "symmetry": "B2u (∥ b)", "relative_intensity": 0, "raman_active": false, "kinetic_energy": "O 57%, K 31%", "motion": "turns CO₃ groups"}, {"frequency_cm-1": 142, "symmetry": "Ag", "relative_intensity": null, "raman_active": true, "kinetic_energy": "K 57%, O 40%"}, {"frequency_cm-1": 145, "symmetry": "B3g", "relative_intensity": null, "raman_active": true, "kinetic_energy": "K 56%, O 33%"}, {"frequency_cm-1": 146, "symmetry": "B1u (∥ c)", "relative_intensity": 6, "raman_active": false, "kinetic_energy": "O 47%, K 44%"}, {"frequency_cm-1": 152, "symmetry": "B1g", "relative_intensity": null, "raman_active": true, "kinetic_energy": "O 74%, K 17%"}, {"frequency_cm-1": 156, "symmetry": "B3u (∥ a)", "relative_intensity": 0, "raman_active": false, "kinetic_energy": "O 48%, K 36%"}, {"frequency_cm-1": 166, "symmetry": "B2u (∥ b)", "relative_intensity": 4, "raman_active": false, "kinetic_energy": "K 50%, O 44%"}, {"frequency_cm-1": 168, "symmetry": "Ag", "relative_intensity": null, "raman_active": true, "kinetic_energy": "O 55%, K 43%"}, {"frequency_cm-1": 175, "symmetry": "B3g", "relative_intensity": null, "raman_active": true, "kinetic_energy": "O 74%, K 24%", "motion": "turns CO₃ groups"}, {"frequency_cm-1": 180, "symmetry": "B1g", "relative_intensity": null, "raman_active": true, "kinetic_energy": "K 54%, O 40%"}, {"frequency_cm-1": 182, "symmetry": "B1u (∥ c)", "relative_intensity": 2, "raman_active": false, "kinetic_energy": "O 85%", "motion": "turns CO₃ groups"}, {"frequency_cm-1": 188, "symmetry": "B3u (∥ a)", "relative_intensity": 1, "raman_active": false, "kinetic_energy": "O 82%"}, {"frequency_cm-1": 189, "symmetry": "B3u (∥ a)", "relative_intensity": 7, "raman_active": false, "kinetic_energy": "O 59%, K 31%"}, {"frequency_cm-1": 203, "symmetry": "B1g", "relative_intensity": null, "raman_active": true, "kinetic_energy": "O 87%", "motion": "turns CO₃ groups"}, {"frequency_cm-1": 204, "symmetry": "B1u (∥ c)", "relative_intensity": 0, "raman_active": false, "kinetic_energy": "O 59%, K 34%"}, {"frequency_cm-1": 211, "symmetry": "B2g", "relative_intensity": null, "raman_active": true, "kinetic_energy": "O 93%", "motion": "turns CO₃ groups"}, {"frequency_cm-1": 211, "symmetry": "Au", "relative_intensity": null, "raman_active": false, "kinetic_energy": "O 94%", "motion": "turns CO₃ groups"}, {"frequency_cm-1": 222, "symmetry": "B3g", "relative_intensity": null, "raman_active": true, "kinetic_energy": "O 74%"}, {"frequency_cm-1": 261, "symmetry": "B1u (∥ c)", "relative_intensity": 0, "raman_active": false, "kinetic_energy": "O 97%", "motion": "turns CO₃ groups"}, {"frequency_cm-1": 268, "symmetry": "B1g", "relative_intensity": null, "raman_active": true, "kinetic_energy": "O 93%", "motion": "turns CO₃ groups"}, {"frequency_cm-1": 278, "symmetry": "Au", "relative_intensity": null, "raman_active": false, "kinetic_energy": "O 82%, C 17%", "motion": "shifts CO₃ groups"}, {"frequency_cm-1": 309, "symmetry": "Ag", "relative_intensity": null, "raman_active": true, "kinetic_energy": "O 77%, C 22%", "motion": "shifts CO₃ groups"}, {"frequency_cm-1": 318, "symmetry": "B3g", "relative_intensity": null, "raman_active": true, "kinetic_energy": "O 71%, Ag 28%", "motion": "turns CO₃ groups"}, {"frequency_cm-1": 318, "symmetry": "B3u (∥ a)", "relative_intensity": 0, "raman_active": false, "kinetic_energy": "O 71%, Ag 27%", "motion": "turns CO₃ groups"}, {"frequency_cm-1": 362, "symmetry": "B2g", "relative_intensity": null, "raman_active": true, "kinetic_energy": "O 56%, Ag 29%", "motion": "shifts CO₃ groups"}, {"frequency_cm-1": 364, "symmetry": "B2u (∥ b)", "relative_intensity": 9, "raman_active": false, "kinetic_energy": "O 53%, Ag 33%", "motion": "shifts CO₃ groups"}, {"frequency_cm-1": 692, "symmetry": "Ag", "relative_intensity": null, "raman_active": true, "kinetic_energy": "O 94%", "motion": "bends CO₃ groups"}, {"frequency_cm-1": 693, "symmetry": "Au", "relative_intensity": null, "raman_active": false, "kinetic_energy": "O 94%", "motion": "bends CO₃ groups"}, {"frequency_cm-1": 695, "symmetry": "B2g", "relative_intensity": null, "raman_active": true, "kinetic_energy": "O 94%", "motion": "bends CO₃ groups"}, {"frequency_cm-1": 697, "symmetry": "B2u (∥ b)", "relative_intensity": 0, "raman_active": false, "kinetic_energy": "O 95%", "motion": "bends CO₃ groups"}, {"frequency_cm-1": 730, "symmetry": "B1g", "relative_intensity": null, "raman_active": true, "kinetic_energy": "O 91%", "motion": "bends CO₃ groups"}, {"frequency_cm-1": 732, "symmetry": "B1u (∥ c)", "relative_intensity": 0, "raman_active": false, "kinetic_energy": "O 91%", "motion": "bends CO₃ groups"}, {"frequency_cm-1": 745, "symmetry": "B3u (∥ a)", "relative_intensity": 1, "raman_active": false, "kinetic_energy": "O 88%", "motion": "bends CO₃ groups"}, {"frequency_cm-1": 747, "symmetry": "B3g", "relative_intensity": null, "raman_active": true, "kinetic_energy": "O 88%", "motion": "bends CO₃ groups"}, {"frequency_cm-1": 834, "symmetry": "B3g", "relative_intensity": null, "raman_active": true, "kinetic_energy": "C 80%, O 20%", "motion": "bends CO₃ groups"}, {"frequency_cm-1": 834, "symmetry": "B1u (∥ c)", "relative_intensity": 3, "raman_active": false, "kinetic_energy": "C 80%, O 20%", "motion": "bends CO₃ groups"}, {"frequency_cm-1": 835, "symmetry": "B1g", "relative_intensity": null, "raman_active": true, "kinetic_energy": "C 79%, O 21%", "motion": "bends CO₃ groups"}, {"frequency_cm-1": 835, "symmetry": "B3u (∥ a)", "relative_intensity": 2, "raman_active": false, "kinetic_energy": "C 79%, O 21%", "motion": "bends CO₃ groups"}, {"frequency_cm-1": 1081, "symmetry": "Au", "relative_intensity": null, "raman_active": false, "kinetic_energy": "O 99%", "motion": "stretches C–O symmetrically"}, {"frequency_cm-1": 1085, "symmetry": "Ag", "relative_intensity": null, "raman_active": true, "kinetic_energy": "O 100%", "motion": "stretches C–O symmetrically"}, {"frequency_cm-1": 1086, "symmetry": "B2g", "relative_intensity": null, "raman_active": true, "kinetic_energy": "O 99%", "motion": "stretches C–O symmetrically"}, {"frequency_cm-1": 1087, "symmetry": "B2u (∥ b)", "relative_intensity": 1, "raman_active": false, "kinetic_energy": "O 99%", "motion": "stretches C–O symmetrically"}, {"frequency_cm-1": 1363, "symmetry": "B3u (∥ a)", "relative_intensity": 54, "raman_active": false, "kinetic_energy": "C 72%, O 28%", "motion": "stretches C–O antisymmetrically"}, {"frequency_cm-1": 1367, "symmetry": "B3g", "relative_intensity": null, "raman_active": true, "kinetic_energy": "C 72%, O 28%", "motion": "stretches C–O antisymmetrically"}, {"frequency_cm-1": 1372, "symmetry": "B1g", "relative_intensity": null, "raman_active": true, "kinetic_energy": "C 73%, O 27%", "motion": "stretches C–O antisymmetrically"}, {"frequency_cm-1": 1379, "symmetry": "B1u (∥ c)", "relative_intensity": 40, "raman_active": false, "kinetic_energy": "C 72%, O 28%", "motion": "stretches C–O antisymmetrically"}, {"frequency_cm-1": 1461, "symmetry": "B2g", "relative_intensity": null, "raman_active": true, "kinetic_energy": "C 72%, O 28%", "motion": "stretches C–O antisymmetrically"}, {"frequency_cm-1": 1463, "symmetry": "Au", "relative_intensity": null, "raman_active": false, "kinetic_energy": "C 72%, O 28%", "motion": "stretches C–O antisymmetrically"}, {"frequency_cm-1": 1474, "symmetry": "B2u (∥ b)", "relative_intensity": 100, "raman_active": false, "kinetic_energy": "C 73%, O 27%", "motion": "stretches C–O antisymmetrically"}, {"frequency_cm-1": 1554, "symmetry": "Ag", "relative_intensity": null, "raman_active": true, "kinetic_energy": "C 71%, O 29%", "motion": "stretches C–O antisymmetrically"}]}, "ground_state": {"method": "r²SCAN", "program": "dft", "energy_above_hull_meV_per_atom": 0, "magnetic_order": "none"}, "notes_on_the_results": {"notes": ["The Born charges, as means over directions and each element's atoms, are 1.27 for K, 1.01 for Ag, 2.18 for C and −1.49 for O. A line's dipole needn't follow from the mean Born charges, since their principal values run from 0.79 to 1.30 for Ag, from 0.40 to 3.15 for C and from −2.81 to −0.74 for O."]}, "run_times": {"this_property": ["r²SCAN DFPT Γ-point phonons, permittivity and Born charges with their ground state (24 atoms, 48 k-points, further k-points of its own for the field's response): 1.7 min on 16 vCPUs (Intel Xeon)."]}}